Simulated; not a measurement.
{"formula": "MgInCrO4", "space_group": "P4_122", "property": "refractive index and optical absorption", "method": {"name": "r²SCAN+U by independent particles, moved to HSE06's gap, without excitons, local fields, phonons or spin–orbit coupling", "program": "dft", "known_error": "We have no test on magnets, and in our tests on 54 other crystals with direct gaps over 1.2 eV, it missed the refractive index measured below the gap by 3% on average."}, "notes": ["In a magnet one shift for all transitions is crude, and those within an ion's own shell, which colour many such crystals, are missing.", "Spin–orbit coupling, which is left out, may change the gap and this spectrum.", "The onsets share the error of HSE06's gap. In our tests on 44 magnetic insulators of 3d metals, HSE06 missed the measured gap, mostly an edge of absorption, by 0.7 eV on average, and was usually too wide.", "The remaining notes are on the crystal's structure and ground state.", "In our tests on oxides, the gap in r²SCAN with a U missed measured ones by 0.5 eV on average, and was about as often too wide as too narrow.", "r²SCAN+U can choose the wrong magnetic order, or give one to a crystal that really has none."], "structure": {"cell": {"a": 6.083, "c": 8.568}, "sites": [["Mg", "4a", 0, 0.2488, 0], ["In", "4c", 0.2505, 0.2505, 0.375], ["Cr", "4b", 0.5, 0.2495, 0], ["O", "8d", 0.0292, 0.259, 0.7579], ["O", "8d", 0.2583, 0.4753, 0.983]], "relaxed_in": "r²SCAN+U (U = 1 eV on Cr)", "starting_structure": "a calculated one from the Open Quantum Materials Database"}, "values": {"refractive_index_at_long_wavelengths": 1.96, "electronic_permittivity": 3.85, "refractive_index_at_589_nm": 2.01, "birefringence_at_long_wavelengths": 0.006, "birefringence_at_589_nm": 0.006, "abbe_number": 29, "onset_of_direct_absorption_at_1_per_μm_eV": 4.02, "onset_above_band_gap_eV": 0.61, "onset_of_direct_absorption_at_10_per_μm_eV": 4.7, "direct_absorption_at_589_nm_per_μm": 0, "efficiency_of_an_ideal_solar_cell_0.5_μm_thick_by_direct_absorption_percent": 0.2}, "ground_state": {"method": "r²SCAN+U", "program": "dft", "energy_above_hull_meV_per_atom": 24, "magnetic_order": "antiferromagnetic"}, "notes_on_the_results": {"notes": ["Every transition is moved up by 1.29 eV, which makes the least direct gap 3.44 eV, as in HSE06. The band gap in HSE06 is 3.41 eV, and without phonons nothing is absorbed between the two.", "The transition across r²SCAN+U's least direct gap is forbidden or nearly so: its Kane energy 2|p|²/m is under 0.01 eV. The first transition at that point whose mean Kane energy is 1 eV or more lies 1.19 eV higher.", "Direct absorption that is under 1 per μm, but can still matter in a thick piece, begins at the least direct gap of 3.44 eV.", "Up to 10 eV, the mean ε₂, smoothed, has peaks of 1.8 at 5.3 eV and 5.0 at 7.7 eV."]}, "run_times": {"this_property": ["HSE06 single point with band energies (56 atoms, 8 k-points, bands at 2 k-points, spin-polarised): 1.7 min on 32 vCPUs (AMD EPYC).", "r²SCAN+U single point with independent-particle optics, 2 runs (56 atoms, 54 k-points, spin-polarised): 91 s (1 k-point for the optics, 115 empty bands) and 37 min (186 empty bands) on 16 vCPUs (AMD EPYC).", "Together these used 11 vCPU-hours."]}}